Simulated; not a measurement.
{"formula": "Cs2LiCuF6", "space_group": "P-3m1", "property": "electric field gradients and quadrupole couplings", "method": {"name": "r²SCAN", "program": "dft", "known_error": "In our tests on 74 crystals, none a known magnet or with a U, 83 quadrupole couplings lay typically 10% from the measured ones, but small ones can be far off, and in four salts with nearly degenerate d orbitals Fe's Mössbauer splittings were mostly 1.6 to 3 times too large."}, "notes": ["The gradients are for atoms at rest. Vzz is the tensor's principal value of largest size. A coupling is the size of eQVzz/h, for the isotope's tabulated quadrupole moment Q (Stone, IAEA, INDC(NDS)-0833, 2021).", "The gradients are those of the magnetic state, whose order, uneven filling of the orbitals or slight distortion can give a site a gradient or an asymmetry that the structure's symmetry forbids. Where it makes a site's atoms differ, the largest is given. An NQR line leaves out the hyperfine field of that order, which would split it.", "The remaining notes are on the crystal's structure and ground state.", "r²SCAN can choose the wrong magnetic order, or give one to a crystal that really has none."], "caution": "The crystal's structure or ground state is in some doubt; see the notes after the results.", "structure": {"cell": {"a": 6.209, "c": 5.007}, "sites": [["Cs", "2d", "1/3", "2/3", 0.2352], ["Li", "1a", 0, 0, 0], ["Cu", "1b", 0, 0, 0.5], ["F", "6i", 0.1393, 0.8607, 0.7321]], "relaxed_in": "r²SCAN", "starting_structure": "a calculated one, made by putting other elements into a structure from the Materials Project or the Crystallography Open Database and relaxing it with the learned potential PET-OMat"}, "values": {"sites": {"Cs": {"Vzz_1e21_V_per_m2": 4.79, "asymmetry": 0.0, "isotope": "133Cs", "quadrupole_coupling_size_MHz": 0.398, "highest_NQR_line_MHz": 0.085}, "Li": {"Vzz_1e21_V_per_m2": 0.095, "asymmetry": 0.0, "isotope": "7Li", "quadrupole_coupling_size_MHz": 0.092, "highest_NQR_line_MHz": 0.046}, "Cu": {"Vzz_1e21_V_per_m2": 0.193, "asymmetry": 0.0, "Vzz_axis": "along c", "isotope": "63Cu", "quadrupole_coupling_size_MHz": 1.03, "highest_NQR_line_MHz": 0.513}, "F": {"Vzz_1e21_V_per_m2": 12.3, "asymmetry": 0.16}}}, "ground_state": {"method": "r²SCAN", "program": "dft", "energy_above_hull_meV_per_atom": 0, "magnetic_order": "ferromagnetic", "kind_of_order_is_decided_in_this_method": false}, "notes_on_the_results": {"notes": ["By Löwdin's projections, Cu's d orbitals hold 8.82 electrons, and dxy + dx²−y² − (dxz + dyz)/2 − dz² is +0.03, with z along the axis of Vzz. These counts move charge from anions to cations, so they compare only between sites with like neighbours, and to about 0.03 electron. A positive imbalance makes Vzz more positive, but uneven p orbitals, which aren't counted, often outweigh it.", "The remaining notes are on the crystal's structure and ground state.", "The magnetic order is undecided, since the lowest states are too close to rank with confidence.", "Without a U, the gap in r²SCAN of a compound with moments on an open d shell can be several times too narrow."]}, "run_times": {"this_property": ["r²SCAN single point with electric field gradients (10 atoms, 252 k-points, spin-polarised): 24 s on 4 vCPUs (AMD EPYC).", "r²SCAN single point (10 atoms, 252 k-points, spin-polarised): 42 s on 4 vCPUs (Intel Xeon).", "Together these used 4.4 vCPU-minutes."]}}